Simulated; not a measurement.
{"formula": "Hf2RuGa3", "space_group": "P6_3/mmc", "property": "optical response and colour of a metal", "method": {"name": "r²SCAN", "program": "dft", "known_error": "In our tests on 21 metals, its reflectance near 633 nm missed the measured one by 4 percentage points in the median, but by 19 to 28 in copper, TiN and AuAl₂, and in an earlier test by 38 in VN."}, "notes": ["The spectrum is that of independent particles, without local fields or spin–orbit coupling. The free electrons' damping isn't calculated, but taken as 0.1 eV. The transitions between bands are smeared by 0.1 eV, and their lifetimes, which would smooth peaks and dips, are left out.", "A reflectance is a flat surface's at normal incidence, and the colour is that of its mirror reflection in daylight. They and ε are means over polarisations. The film is free-standing and has that mean ε, and the sunlight is AM1.5G. The sphere is far smaller than the wavelength, and a value for a range is a mean over photon energy.", "These are the figures of the magnetic order that is given, and can change much with that order. The plasma energy and colour can be far off if the moments are false.", "The lowest plasmon is taken as the first energy at which ε₁ rises through zero with an ε₂ under 2, or under 5 if that zero is sharp. The strongest peak of energy loss can lie far higher. Over 8 eV ε₁ often grazes zero, so the plasmon can be many eV wide, and another zero could have counted. Its energy hasn't been tested against measurement."], "caution": "The crystal's structure or ground state is in some doubt; see the notes after the results.", "values": {"unscreened_plasma_energy_of_free_electrons_eV": 2.79, "least_unscreened_plasma_energy_over_polarisations_eV": 2.23, "polarisation_of_plasmon_and_onset": "along c", "lowest_plasmon_eV": 17.81, "interband_onset_eV": null, "reflectance_percent": {"450 nm": 48, "550 nm": 49, "633 nm": 56, "650 nm": 56}, "permittivity_at_633_nm": {"ε1": 2.8, "ε2": 25}, "interband_ε2": {"0.5 eV": 24, "0.75 eV": 31, "1 eV": 31, "1.25 eV": 30, "1.5 eV": 23, "2 eV": 24, "3 eV": 16, "5 eV": 12}, "colour_CIELAB": {"L*": 76, "a*": 4, "b*": 3, "C*": 5}, "sunlight_absorbed_by_an_opaque_piece_percent": 47, "daylight_through_a_10_nm_film_percent": 23, "width_of_hyperbolic_range_eV": 0.0, "absorption_of_a_small_sphere_in_water_um2_per_um3": {"400 to 700 nm": 12, "700 to 1350 nm": 4.1}, "mean_interband_ε2_from_800_to_2500_nm": 29}, "structure": {"cell": {"a": 5.194, "c": 8.38}, "sites": [["Hf", "4f", "1/3", "2/3", 0.0566], ["Ru", "2a", 0, 0, 0], ["Ga", "6h", 0.8312, 0.6624, 0.25]], "relaxed_in": "r²SCAN", "starting_structure": "a guess, made by putting other elements into another crystal's structure, and relaxing or resizing it with learned potentials"}, "ground_state": {"method": "r²SCAN", "program": "dft", "energy_above_hull_meV_per_atom": 25, "magnetic_order": "ferromagnetic", "kind_of_order_is_decided_in_this_method": false}, "notes_on_the_results": {"notes": ["The free electrons' plasma energy is 2.79 eV (2.2 across c and 3.7 along c). The plasmon is given for light polarised along c, where the crystal conducts best. That polarisation's ε₁ first rises through zero at 0.56 eV, but with an ε₂ of 37 that is too damped to count as a plasmon. The lowest zero that is sharp, or has little loss, is the plasmon at 17.81 eV.", "Up to 8 eV, the mean ε₂ of the transitions between bands has a local peak of 32 at 1.0 eV. For light polarised along c, the ε₂ of the transitions between bands is already over 1 at 0.3 eV, the lowest energy that is looked at, so no onset is given. A clear window, in which it stays under 1 just above the plasmon, is looked for only where the plasmon lies under 5 eV.", "The absorption of a small sphere of it in water has no strong, clear peak between 0.5 and 5 eV, but rises to 39 μm² per μm³ by 5 eV. The sphere's plasmon needs ε₁ near −3.5 and a small ε₂.", "From 5.37 eV to 5.83 eV, ε₁ is negative for one polarisation and positive for another, and that is the widest of several such stretches. But to count as hyperbolic it has to be larger in size than ε₂ in both, and no such range is 0.05 eV wide. Within that stretch it comes nearest at 5.60 eV, where ε is −1.7 + 12i across c and 1.9 + 13i along c.", "The remaining notes are on the crystal's structure and ground state.", "The magnetic order is undecided, since the lowest states are too close to rank with confidence. DFT often gives a metal weak moments that the real one lacks, so this one's may not be real."]}, "run_times": {"this_property": ["r²SCAN single point with independent-particle optics (12 atoms, 600 k-points, 199 bands, k·p interpolation between the k-points, spin-polarised): 83 s on 16 vCPUs (AMD EPYC)."]}}